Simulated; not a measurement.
{"formula": "MgTe", "space_group": "P6_3mc", "property": "surface energy and band edges", "of": {"face": "(2 1 -3 0)", "termination": "MgTe, with MgTe at 0.50 Å beneath it as cut"}, "method": {"name": "r²SCAN+rVV10 on a slab, with HSE06 for the band edges that are marked so", "program": "dft", "known_error": "In our tests on ten faces, ionisation energies were on average 0.4 eV off in HSE06 and 0.8 in r²SCAN, and up to 1.1 and 1.7 too low (MgO), and seven faces' affinities 0.3 and 0.4 eV off on average, and up to 0.9 and 1.2; the surface energy is untested."}, "notes": ["The cut breaks 6.7 Mg–Te (2.79 Å) bonds per nm², for the two new faces together.", "The slab is bare and stoichiometric. A learned potential (PET-OMat) chose its cut and starting positions, from which r²SCAN+rVV10 relaxed it, with its middle held. A reconstruction may have been missed.", "The remaining notes are on the crystal's structure and ground state.", "The gap in r²SCAN+rVV10 is typically 20 to 30% too narrow, by our tests.", "With spin–orbit coupling a gap in r²SCAN+rVV10 is usually too narrow, so it needn't be nearer the real one than the gap without."], "values": {"surface_energy_J_per_m2": 0.45, "ionisation_energy_eV": 6.15, "electron_affinity_eV": 2.99, "ionisation_energy_hse06_eV": 6.37, "electron_affinity_hse06_eV": 2.99, "gap_at_face_eV": 3.16, "tensile_surface_stress_averaged_over_directions_N_per_m": 0.2, "outer_atoms_move_out_from_slab_middle_A": {"Mg": -0.62, "Te": 0.18}}, "structure": {"cell": {"a": 4.559, "c": 7.426}, "sites": [["Mg", "2b", "1/3", "2/3", 0], ["Te", "2b", "1/3", "2/3", 0.3762]], "relaxed_in": "r²SCAN+rVV10", "starting_structure": "a measured one from the Crystallography Open Database", "slab": {"atoms": 44, "thickness_A": 16.4, "surface_cell": {"a": 7.43, "b": 12.06, "gamma": 90.0}}}, "ground_state": {"method": "r²SCAN+rVV10", "program": "dft", "energy_above_hull_meV_per_atom": 0, "magnetic_order": "none"}, "notes_on_the_results": {"notes": ["The values leave out spin–orbit coupling, which takes the crystal's gap from 3.16 to 2.90 eV, and can move both band edges."]}, "run_times": {"this_property": ["The learned potential PET-OMat, first guess at the structure, which DFT may not use (4 atoms): 8 s on 4 vCPUs (AMD EPYC).", "The learned potential PET-OMat, screening and relaxations of candidate slabs, 3 runs (at most 128 atoms): from 19 s (1 face) to 2.5 min (12 faces) on 16 vCPUs (AMD EPYC), summing to 3.5 min.", "r²SCAN+rVV10 relaxation in a fixed cell, 6 runs (cell with vacuum): from 44 s (16 atoms, 12 k-points, 4 steps) to 8.2 min (44 atoms, 6 k-points, 5 steps) on 16 vCPUs, summing to 20 min.", "r²SCAN+rVV10 single point, 9 runs: from 9 s (4 atoms, 99 k-points) to 2.0 min (28 atoms, 9 k-points, cell with vacuum) on 4 vCPUs (AMD EPYC), summing to 7.8 min.", "r²SCAN+rVV10 single point, 3 runs (cell with vacuum): from 28 s (28 atoms, 6 k-points) to 97 s (44 atoms, 6 k-points) on 16 vCPUs, summing to 3.2 min.", "r²SCAN+rVV10 single point with band energies, 3 runs (cell with vacuum): from 79 s (24 atoms, 15 k-points, bands at 22 k-points) to 5.4 min (44 atoms, 6 k-points, bands at 14 k-points) on 16 vCPUs, summing to 8.6 min.", "r²SCAN+rVV10 single point with band energies, 2 runs (4 atoms, bands at 1 k-point): 4 s (48 k-points) and 4 s (75 k-points) on 4 vCPUs (AMD EPYC).", "HSE06 single point with band energies (4 atoms, 48 k-points, bands at 3 k-points): 8 s on 16 vCPUs (AMD EPYC).", "HSE06 single point, 3 runs (cell with vacuum): from 98 s (28 atoms, 2 k-points) to 6.0 min (28 atoms, 4 k-points) on 16 vCPUs (AMD EPYC), summing to 10 min.", "Together these used 13 vCPU-hours.", "These runs were for 3 cuts of its faces together."]}}